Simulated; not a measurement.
{"formula": "Sr2CePtO6", "space_group": "C2/m", "property": "orbital make-up of the electronic states", "method": {"name": "r²SCAN, with Löwdin's projections of the states", "program": "our DFT code", "known_error": "In our tests on 61 crystals, our DFT code and VASP agreed within 0.05 eV on a centre and 1 point on a share nine times in ten, but another choice of orbitals often changes a share by 10 to 60% of itself, and typically moves a centre by 0.1 eV, or by 0.3 for an early metal's d and 0.7 for a metal's p."}, "notes": ["Our DFT code projects the states on free atoms' orbitals, made orthogonal by Löwdin's method, and our own script averages over energy, so counts and shares are approximate.", "A shell's centre is the mean energy of the middle 80% of its filled states, over all its element's atoms, and its marks are the means around their 10% and 90% points. Its count includes its share of the bonds, so a formally empty shell has one too.", "What a shell has below the lowest energy that is counted, as in the 2s bands of N, O and F, is left out, so its count can be short.", "Energies are from the valence-band top, and states are counted down to −12 eV. A shell may have gaps between its marks, so its centre is a mean and needn't be a level. Weight in a distant band can pull a mark far out, and the centre too.", "The shares of the highest filled and the lowest empty state are means over any states that are degenerate with them. Those within 0.3 eV can differ, since a flatter band nearby can outweigh that state.", "The rest of the states lies in shells that aren't named, such as most elements' outer s, or in no orbital, as between the atoms. Most metals' empty p shells aren't projected on, so their neighbours' counts and shares take in part of that weight.", "The empty d shell of Sr is projected on for the shares, and not for the counts.", "The d shells of Sr and Ce are wide enough to take in part of the neighbours' states, so their weight in the filled states can be too high.", "These states are calculated without spin–orbit coupling, which would split Ce 4f and Pt 5d.", "The remaining notes are on the crystal's structure and ground state.", "In our tests on compounds of Rh, Ir, Pd, Pt or Au with oxygen or a halogen, the gap in r²SCAN was typically 30 to 50% narrower than HSE06's, which may itself be too wide.", "With spin–orbit coupling a gap in r²SCAN is usually too narrow, so it needn't be nearer the real one than the gap without."], "values": {"filled_shells": {"Ce 5d": {"electrons_per_atom": 1.6, "centre_eV": -3.55, "lower_mark_eV": -5.9, "upper_mark_eV": -1.5}, "Ce 4f": {"electrons_per_atom": 1.0, "centre_eV": -1.96, "lower_mark_eV": -4.1, "upper_mark_eV": -0.4}, "Pt 5d": {"electrons_per_atom": 7.5, "centre_eV": -3.62, "lower_mark_eV": -5.8, "upper_mark_eV": -0.3}, "O 2p": {"electrons_per_atom": 4.9, "centre_eV": -2.86, "lower_mark_eV": -5.4, "upper_mark_eV": -1.1}}, "shares_within_0.3_eV_of_the_valence_band_top_percent": {"O 2p": 50, "Pt 5d": 42, "Ce 4f": 3, "Sr 4d": 2, "the rest": 2}, "shares_within_0.3_eV_of_the_conduction_band_bottom_percent": {"Ce 4f": 92, "Pt 5d": 3, "O 2p": 3, "the rest": 1}, "shares_of_the_highest_filled_state_percent": {"O 2p": 53, "Pt 5d": 42, "Ce 5d": 2, "Sr 4d": 1, "the rest": 1}, "shares_of_the_lowest_empty_state_percent": {"Ce 4f": 98, "Sr 4d": 1}}, "structure": {"cell": {"a": 10.041, "b": 5.819, "c": 5.914, "beta": 125}, "sites": [["Sr", "4i", 0.2456, 0, 0.7338], ["Ce", "2a", 0, 0, 0], ["Pt", "2d", 0, 0.5, 0.5], ["O", "4i", 0.2632, 0, 0.1808], ["O", "8j", 0.0455, 0.2599, 0.3088]], "relaxed_in": "r²SCAN", "starting_structure": "a calculated one, made by putting other elements into a structure from the Materials Project or the Crystallography Open Database and relaxing it with the learned potential PET-OMat"}, "ground_state": {"method": "r²SCAN", "program": "our DFT code", "energy_above_hull_meV_per_atom": 6, "magnetic_order": "none"}, "notes_on_the_results": {"notes": ["The remaining notes are on the crystal's structure and ground state.", "The crystal lies 6 meV per atom above another structure of this formula, one from Alexandria in space group P2_1/c."]}, "run_times": {"this_property": ["Our DFT code, r²SCAN single point with density of states, 2 runs (10 atoms, 6×6×6 k-mesh, 14×14×14 k-mesh for the density of states): 42 to 59 s each on 16 vCPUs (Intel Xeon).", "Of these, the runs added for the analysis of the shells (methods run: r²SCAN) used 16 vCPU-minutes.", "Of these, the runs added for the analysis of the band edges (methods run: r²SCAN) used 11 vCPU-minutes.", "A calculation may also rest on runs that weren't added for it."]}}